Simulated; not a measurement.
{"formula": "CuGeAsSe", "space_group": "R3m", "property": "surface energy and work function", "of": {"face": "(0 0 0 1)", "terminations": ["Cu, with Se at 0.67 Å beneath it as cut", "As, with Ge at 1.04 Å beneath it as cut"]}, "method": {"name": "r²SCAN on a slab", "program": "dft", "known_error": "In our r²SCAN tests, work functions were 0.2 eV too low on average and up to 0.7 (37 faces of 16 crystals), and five elements' mean surface energies within 21% of measurement; compounds' are untested."}, "notes": ["The surface stress is rough: in our test on one face of a metal, it went from 0.8 to 1.9 N/m with the mesh and the thickness.", "The cut breaks 7.4 Cu–As (2.36 Å) bonds per nm², for the two new faces together.", "The slab's two sides differ, so its energy and stress are their means, and any pair of numbers is in the order of the terminations.", "The slab is bare and stoichiometric. A learned potential (PET-OMat) chose its cut and starting positions, from which r²SCAN relaxed it, with its middle held. A reconstruction may have been missed, and no other thickness was tried.", "The remaining notes are on the crystal's structure and ground state.", "r²SCAN puts Cu's and Ag's filled d levels too high, so such a compound's gap is typically 0.6 to 1.1 eV too narrow, and can close."], "caution": "Some of these results are doubtful; see the notes after them.", "structure": {"cell": {"a": 3.948, "c": 19.324}, "sites": [["Cu", "3a", 0, 0, 0], ["Ge", "3a", 0, 0, 0.4908], ["As", "3a", 0, 0, 0.8779], ["Se", "3a", 0, 0, 0.3682]], "relaxed_in": "r²SCAN", "starting_structure": "a calculated one from the Alexandria database", "slab": {"atoms": 8, "thickness_A": 12.9, "surface_cell": {"a": 3.95, "b": 3.95, "gamma": 120.0}}}, "values": {"mean_surface_energy_J_per_m2": 0.37, "work_function_eV": [3.87, 4.75], "mean_tensile_surface_stress_averaged_over_directions_N_per_m": -0.1, "outer_atoms_move_out_from_slab_middle_A": [{"Cu": -0.53}, {"As": 0.03}]}, "ground_state": {"method": "r²SCAN", "program": "dft", "energy_above_hull_meV_per_atom": 0, "magnetic_order": "none"}, "notes_on_the_results": {"notes": ["The atoms of so soft a crystal can stay where the learned potential left them, with forces under the limit, so the outer atoms' moves are unsure."]}, "run_times": {"this_property": ["The learned potential PET-OMat, first guess at the structure, which DFT may not use (4 atoms): 9 s on 4 vCPUs (Intel Xeon).", "The learned potential PET-OMat, screening and relaxations of candidate slabs, 3 runs (at most 112 atoms): from 36 s (1 face) to 3.1 min (12 faces) on 16 vCPUs, summing to 4.4 min.", "r²SCAN relaxation in a fixed cell (8 atoms, 100 k-points, cell with vacuum, 4 steps): 12 s on 4 vCPUs (AMD EPYC 9R45).", "r²SCAN single point, 2 runs: 19 s (8 atoms, 196 k-points, cell with vacuum) and 59 s (4 atoms, 2,156 k-points) on 4 vCPUs (Intel Xeon).", "r²SCAN relaxation in a fixed cell, 4 runs (cell with vacuum): from 48 s (20 atoms, 60 k-points, 6 steps) to 5.6 min (40 atoms, 30 k-points, 6 steps) on 16 vCPUs, summing to 11 min.", "r²SCAN single point, 5 runs: from 85 s (20 atoms, 112 k-points, cell with vacuum) to 2.6 min (40 atoms, 56 k-points, cell with vacuum) on 16 vCPUs (Intel Xeon), summing to 9.7 min.", "r²SCAN single point, 2 runs (4 atoms): 2.4 min (2,240 k-points) and 2.6 min (2,352 k-points) on 4 vCPUs (Intel Xeon).", "Together these used 7.2 vCPU-hours.", "These runs were for 5 cuts of its faces together."]}}